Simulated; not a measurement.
{"formula": "ZnAl2O4", "space_group": "Fd-3m", "property": "the gap in a hybrid made for molecules, with unscreened exchange at long range", "method": {"name": "a long-range corrected hybrid, starting from the crystal as relaxed in r²SCAN", "program": "dft", "settings": {"hybrid": "LC-wPBE"}, "run_in": "LC-ωPBE", "as_run": ["The DFT code calculated the crystal as relaxed in r²SCAN, with no atom moved, in LC-ωPBE, which has no exact exchange at short range and 100% at long range, on PBE."], "in_general": "CAM-B3LYP (Yanai et al., 2004) and LC-ωPBE (Vydrov and Scuseria, 2006) lack a crystal's screening. Spin–orbit coupling and zero-point motion are left out. Allowing for those, in our tests CAM-B3LYP's gaps were 1 to 3 eV too wide in semiconductors and main-group oxides, and LC-ωPBE's 4 to 5, reaching 5 and 7 with partly filled d shells. CAM-B3LYP was within about 1 eV in alkali halides and alkaline-earth fluorides. The DFT code gives the levels and the moments. Our own scripts find the band edges, taking levels between the k-mesh's points from a like hybrid of shorter range."}, "notes": ["The DFT code calculated the crystal as relaxed in r²SCAN, with no atom moved, in LC-ωPBE, which has no exact exchange at short range and 100% at long range, on PBE."], "structure": {"origin_choice": 2, "cell": {"a": 8.079}, "sites": [["Zn", "8a", 0.125, 0.125, 0.125], ["Al", "16d", 0.5, 0.5, 0.5], ["O", "32e", 0.2641, 0.2641, 0.2641]], "relaxed_in": "r²SCAN", "starting_structure": "a measured one from the Crystallography Open Database"}, "values": {"band_gap_by_LC-ωPBE_in_eV": 11.64}, "notes_on_the_results": {"notes": ["Band gap (LC-ωPBE): 11.64 eV, direct, at Γ. r²SCAN's own gap is 4.77 eV, and direct."]}, "run_times": {"this_calculation": ["LC-ωPBE single point (14 atoms, 4×4×4 k-mesh): 9 s on 16 vCPUs (Intel Xeon)."]}}